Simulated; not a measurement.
{"formula": "MgCdTe2", "space_group": "R3m", "property": "point defect", "of": {"defect": "Te on Cd's site"}, "method": {"name": "r²SCAN+rVV10 supercell at one k-point, searched from several starting structures in PBEsol, corrected for its size, and set against HSE06's band edges", "program": "VASP 6.6.1, with our DFT code for the band edges and the permittivity, and pydefect 0.10.1 for the correction", "known_error": "This sort of defect wasn't checked systematically, but donors' levels deeper than 0.1 eV were 0.4 eV from measured ones on average, and anion vacancies' 0.6 eV; formation energies were 0.5 eV off for Schottky and Frenkel pairs, nearly all in halides, and a like calculation of neutral oxygen vacancies was 0.8 eV off."}, "notes": ["Charges from +4 to −2 were calculated, in a supercell of 48 atoms whose images lie 12.1 Å apart. There, at one mean-value k-point, away from Γ, VASP relaxed 27 defect structures with PBEsol, and then, with r²SCAN+rVV10, the best at each charge that the defect held. A relaxation stops, often at its first step in the second functional, once it is predicted to gain under 4 meV more in the first or 8 meV in the second, and that gain is counted. One that runs out of steps may have up to 50 meV left. The size correction (after Kumagai and Oba) uses a static permittivity of 8.6 to 8.7 by axis.", "The remaining notes are on the crystal's structure and ground state.", "The gap in r²SCAN+rVV10 is typically 20 to 30% too narrow, by our tests.", "With spin–orbit coupling a gap in r²SCAN+rVV10 is usually too narrow, so it needn't be nearer the real one than the gap without."], "caution": "Some of these results are doubtful; see the notes after them.", "values": {"host_band_gap_eV": 2.22, "stable_charges": [2, 1, 0, -2], "further_charges_may_be_stable": true, "transition_levels": [{"charges": "+2/+1", "above_valence_band_eV": 0.24, "below_conduction_band_eV": 1.97}, {"charges": "+1/0", "above_valence_band_eV": 0.64, "below_conduction_band_eV": 1.57}, {"charges": "0/-2", "above_valence_band_eV": 1.53, "below_conduction_band_eV": 0.69}], "formation_energy_with_fermi_level_at_valence_band_top_eV": {"+2": 0.84, "+1": 1.09, "0": 1.73, "-1": 3.3, "-2": 4.79}, "formation_energy_with_fermi_level_in_mid_gap_eV": 1.73, "growth_for_these_energies": {"favours_the_defect": "most", "chemical_potentials_from_elements_at_0_K_eV": {"Te": -0.09, "Cd": -0.94}, "in_equilibrium_with": ["solid CdTe from the Materials Project", "solid MgTe₂ from the Materials Project"]}, "opposite_growth": {"chemical_potentials_from_elements_at_0_K_eV": {"Te": -1.03, "Cd": 0.0}, "in_equilibrium_with": ["elemental Cd", "solid MgTe from the Materials Project"], "adds_to_formation_energy_eV": 1.89}, "unpaired_electrons": {"+2": 0, "+1": 1, "0": 0, "-2": 0}, "capture_of_a_carrier": {"charge_before": -2, "captures": "hole", "zero_phonon_line_eV": 1.49, "relaxation_energy_eV": 0.34, "mean_phonon_energy_meV": 20, "huang_rhys_factor": 16.6, "classical_barrier_to_nonradiative_capture_eV": 0.99, "emission_peak_if_radiative_eV": 1.16, "emission_width_at_300_K_eV": 0.32}}, "structure": {"cell": {"a": 4.585, "c": 22.399}, "sites": [["Mg", "3a", 0, 0, 0], ["Cd", "3a", 0, 0, 0.4986], ["Te", "3a", 0, 0, 0.3725], ["Te", "3a", 0, 0, 0.8755]], "relaxed_in": "r²SCAN+rVV10", "starting_structure": "a calculated one from the Alexandria database"}, "ground_state": {"method": "r²SCAN+rVV10", "program": "our DFT code", "energy_above_hull_meV_per_atom": 2, "magnetic_order": "none"}, "notes_on_the_results": {"notes": ["Aligned by the mean electrostatic potential, HSE06's valence-band top lies 0.25 eV below r²SCAN+rVV10's, and its conduction-band bottom 0.13 eV above r²SCAN+rVV10's, whose gap is 1.84 eV with the supercell's settings. These values leave out spin–orbit coupling, which narrows the ground state's gap by 0.26 eV. Unless it is said below, a deep level stays put while those edges move, so its depth changes by that edge's shift.", "The level (0/−2) takes more than one electron at once, but there the charge −1 lies 0.04 eV higher, so near that a negative U isn't shown.", "At a charge of +2, it has 4 Te at 2.93 to 3.03 Å, where Cd had 4 Te at 2.82 Å. At a charge of +1, with one unpaired electron and 86% of the atoms' spin on two Te, it has 4 Te at 2.93 to 3.38 Å, where Cd had 4 Te at 2.82 Å, and lies 0.7 Å off the site. At a charge of 0, it has 3 Te at 2.92 to 2.98 Å, where Cd had 4 Te at 2.82 Å (of which 1 Te is now 3.81 Å away), and lies 1.1 Å off the site. At a charge of −2, it has 2 Te at 2.81 to 3.19 Å and 2 Mg at 2.86 Å, where Cd had 4 Te at 2.82 Å (of which 2 Te are now 3.87 Å away), and lies 1.9 Å off the site, and one Te atom has moved 1.3 Å away from the defect's site.", "These energies put the crystal 2 meV per atom above its competing phases of other formulas, which is within the functional's error, so it is taken as level with them, which narrows the chemical potentials' range or fixes them.", "At a charge of −2 the defect can capture a hole from the valence-band top, which frees 1.49 eV. The atoms then move, by 6.1 amu^½ Å in mass-weighted distance, and give 0.34 eV to phonons, so the emission peaks at 1.16 eV. Of that relaxation, 0.09 eV is the correction for the cell's size, mostly for the ions' polarisation beyond it. The motion and its forces are only those within the cell. By the forces that set off that motion, the phonons' mean energy is 20 meV, and so the Huang–Rhys factor is 17. That makes the band 0.19 eV wide at half its height in the cold, and 0.32 eV at 300 K. The two states' parabolas cross 0.99 eV up, which is the classical barrier to capture without light. Any error in HSE06's gap passes into these energies. This capture is at the level (−1/−2), 1.49 eV above the valence-band top and 0.72 eV below the conduction-band bottom. That isn't among the levels above, since the state at a charge of −1 misses being stable by 0.04 eV where it comes nearest. In that state, with one unpaired electron and 58% of the atoms' spin on one Te, it has 2 Te at 2.85 to 3.07 Å and 2 Mg at 3.20 Å, where Cd had 4 Te at 2.82 Å (of which 2 Te are now 3.65 Å away), and lies 1.6 Å off the site, and one Te atom has moved 1.1 Å away from the defect's site. Stiff modes rule the phonons' mean energy, so the Huang–Rhys factor is a lower bound. In our tests in GaN, this method's emission peaks were 0.15 to 0.9 eV too low.", "That near the valence-band top, and at so high a charge, (+2/+1) may not lie in the gap at all, given the error of the correction for the cell's size.", "The level (+2/+1) lies inside r²SCAN's own valence band, and would leave the gap if it moved with that edge to HSE06's. Places off the site weren't searched at a charge of +4, and so small an ion may lie lower at one. Only the nearest neighbours are listed, so longer bonds may be left out."]}, "run_times": {"this_property": ["Our DFT code, r²SCAN single point, 2 runs (4 atoms): 4 s (64 k-points) and 8 s (256 k-points) on 4 vCPUs (AMD EPYC).", "Our DFT code, r²SCAN single point with band energies, 3 runs (4 atoms): from 4 s (196 k-points, bands at 4 k-points) to 11 s (64 k-points, bands at 68 k-points) on 4 vCPUs (AMD EPYC), summing to 20 s.", "Our DFT code, HSE06 single point (4 atoms, 64 k-points): 15 s on 16 vCPUs (AMD EPYC).", "Our DFT code, r²SCAN DFPT Γ-point phonons, permittivity and Born charges with their ground state (4 atoms, 108 k-points, 500-point k-mesh for the density and further k-points of its own for the field's response): 48 s on 4 vCPUs (AMD EPYC).", "pydefect, finite-size charge corrections, 27 runs: 2 to 4 s each on 4 vCPUs (AMD EPYC), summing to 67 s.", "Its runs, timed or not, include those on the perfect crystal, and any on an element, but not those behind its hull of competing phases."]}}